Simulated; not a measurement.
{"formula": "CsLiHg2Cl6", "space_group": "R-3", "property": "effective masses", "method": {"name": "r²SCAN+rVV10 without spin–orbit coupling or phonons, as the bare bands' conductivity masses, averaged over each edge's carriers at 300 K", "program": "The DFT code and BoltzTraP2 26.3.1", "known_error": "We have no test on bands as narrow as its holes', whose masses depend strongly on the functional, and whose real carriers often hop as small polarons, while in our tests the electrons' masses of 12 semiconductors were 8% off HSE06's."}, "notes": ["A carrier's mass is the harmonic mean over directions.", "The distance to the next band is the least at one k-point, among the states within 0.1 eV of the edge.", "Spin–orbit coupling on its heavy atoms can change the masses markedly.", "Values are capped at 50 mₑ. A heavier mass is only rough, and the interpolation's noise can make it far too light.", "Coordinates of k are in the reciprocal axes of the conventional cell.", "The remaining notes are on the crystal's structure and ground state.", "The gap of a halide in r²SCAN+rVV10 is typically 25 to 35% too narrow, by our tests."], "values": {"electron_mass_mₑ": 0.68, "electron_masses_by_direction_mₑ": {"in the ab plane": 0.56, "along c": 1.1}, "electron_density_of_states_mass_mₑ": 0.67, "effective_density_of_conduction_states_at_300_K_per_cm3": 1.4e+19, "conduction_bottom_at": "Γ", "distance_to_the_next_conduction_band_eV": 0.85, "hole_mass_mₑ": 5.0, "hole_masses_by_direction_mₑ": {"in the ab plane": 3.4, "along c": "over 50"}, "hole_density_of_states_mass_mₑ": 14, "effective_density_of_valence_states_at_300_K_per_cm3": 1.3e+21, "valence_top_at": "zone-boundary point k = (0, 0, 1.5)", "distance_to_the_next_valence_band_eV": 0.0}, "structure": {"cell": {"a": 6.604, "c": 24.729}, "sites": [["Cs", "3a", 0, 0, 0], ["Li", "3b", 0, 0, 0.5], ["Hg", "6c", 0, 0, 0.1703], ["Cl", "18f", 0.004, 0.3233, 0.5595]], "relaxed_in": "r²SCAN+rVV10", "starting_structure": "a calculated one from the Alexandria database"}, "ground_state": {"method": "r²SCAN+rVV10", "program": "dft", "energy_above_hull_meV_per_atom": 49, "magnetic_order": "none"}, "notes_on_the_results": {"notes": ["Holes, whose edge lies at the zone-boundary point k = (0, 0, 1.5): 3.37 mₑ in the ab plane and over 140 along c, with a harmonic mean of 5.00. Their density-of-states mass, with all bands and valleys, is 14.0 mₑ. Two bands meet at the edge, to within 5 meV.", "The remaining notes are on the crystal's structure and ground state.", "The crystal's relaxation began in space group P1 with 10 atoms in the primitive cell, and ended within 0.03 Å of the higher symmetry of space group R-3."]}, "run_times": {"this_property": ["r²SCAN+rVV10 single point with band energies, 5 runs (10 atoms, 32 k-points): from 17 s (bands at 266 k-points) to 41 s (bands at 320 k-points) on 16 vCPUs (Intel Xeon), summing to 2.1 min.", "BoltzTraP2, band interpolation and Boltzmann transport (10 atoms, 5 bands, 650 irreducible k-points): 8 s on 4 vCPUs (AMD EPYC).", "Together these used 34 vCPU-minutes."]}}